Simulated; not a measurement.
{"formula": "K2Pt(NO2)3Cl3", "space_group": "P2_1/m", "property": "lattice thermal conductivity", "of": {"temperature_K": 300}, "method": {"name": "the phonons' Boltzmann equation by relaxation times, with three-phonon and isotope scattering, and wave-like tunnelling between branches, on forces from r²SCAN", "program": "The DFT code and phono3py 4.13, with our own scripts for the force constants", "known_error": "In our tests near 300 K, some in PBEsol, crystals that were too anharmonic for this method or had imaginary modes came out at 0.3 to 4 times the measured value."}, "notes": ["The crystal is taken as perfectly ordered, and any mixing of its elements on one kind of site, as in a solid solution, would usually lower the conductivity, and greatly if their masses differ widely.", "An element's sites are numbered in the order in which the structure lists them.", "Wavevectors q are in the reciprocal axes of the conventional cell.", "The values leave out spin–orbit coupling.", "The remaining notes are on the crystal's structure and ground state.", "In our tests on compounds of Rh, Ir, Pd, Pt or Au with oxygen or a halogen, the gap in r²SCAN was typically 30 to 50% narrower than HSE06's, which may itself be too wide."], "caution": "Some of these results are doubtful; see the notes after them.", "values": {"conductivity_W_per_m_K": null}, "structure": {"cell": {"a": 6.545, "b": 7.608, "c": 10.96, "beta": 100.12}, "sites": [["K", "2e", 0.1193, 0.25, 0.1151], ["K", "2e", 0.7048, 0.25, 0.463], ["Pt", "2e", 0.393, 0.25, 0.755], ["N", "2e", 0.5726, 0.25, 0.9316], ["N", "4f", 0.1995, 0.0559, 0.8005], ["Cl", "2e", 0.2058, 0.25, 0.5477], ["Cl", "4f", 0.3867, 0.5273, 0.3027], ["O", "2e", 0.4917, 0.25, 0.0237], ["O", "2e", 0.7589, 0.25, 0.9348], ["O", "4f", 0.1411, 0.0628, 0.9], ["O", "4f", 0.1477, 0.5611, 0.7255]], "relaxed_in": "r²SCAN", "starting_structure": "a calculated one from the Materials Project"}, "ground_state": {"method": "r²SCAN", "program": "dft", "energy_above_hull_meV_per_atom": 5, "magnetic_order": "none"}, "notes_on_the_results": {"notes": ["The conductivity isn't settled, since the fitted force constants give imaginary phonons, among them one of 15i cm⁻¹ at q = (1/2, 0, 1/2) (in the Brillouin zone of P2_1/m), with 53% of its kinetic energy on O (23% on O1 and 19% on O3), 14% on Pt, 13% on Cl (12% on Cl2) and 12% on N, so the crystal may be unstable at 0 K in this method, though the error from the fit or the k-points can be as large in a soft mode.", "With the imaginary modes simply left out, phono3py gives 0.38 W/(m K) at 300 K, as a mean over directions, with principal values from 0.30 to 0.45. That is by relaxation times and tunnelling, and without four-phonon scattering. It may be far off, and counts as no value. In our test in DFT, five real crystals with modes of up to 110i cm⁻¹ came out at 0.3 to 1.9 times their measured conductivities.", "Its harmonic spectrum, by frozen waves, leaves it unsettled whether any mode is imaginary. The lowest came out at 15i cm⁻¹ at q = (1/2, 0, 0)."]}, "run_times": {"this_property": ["Drawing of randomly displaced supercells: 2 s on 4 vCPUs (AMD EPYC).", "r²SCAN single point, 74 runs: from 8 s (90 atoms, 2 k-points) to 80 s (150 atoms, 6 k-points) on 16 vCPUs, summing to 29 min.", "r²SCAN DFPT permittivity and Born charges with their ground state (30 atoms, 24 k-points, further k-points of its own for the field's response): 31 s on 16 vCPUs (Intel Xeon).", "phono3py, harmonic phonons, after a fit of force constants to given forces (30 atoms, 175 q-points): 4.7 min on 16 vCPUs (AMD EPYC).", "phono3py, phonon Boltzmann transport by relaxation times with three-phonon scattering, after a fit of force constants to given forces (30 atoms, 175 q-points): 7.2 min on 16 vCPUs (AMD EPYC).", "Together these used 11 vCPU-hours."]}}